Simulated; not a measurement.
{"formula": "Sr3Ta2O8", "space_group": "C2/c", "property": "Seebeck coefficient against doping and temperature", "of": {"carriers": "electrons"}, "method": {"name": "Boltzmann equation at a constant relaxation time, on r²SCAN's bands with spin–orbit coupling", "program": "The DFT code and BoltzTraP2 26.3.1", "known_error": "In our only tests with gaps over 1 eV in r²SCAN, on three oxides and TiCoSb, whose gaps reach 2.2 eV, it fell short of all 14 measured coefficients, typically by a third. Our checks add no k-points between the lines that a note describes, so a value can occasionally be off by several times what they show, above all where many bands cross near an edge, as in a supercell."}, "notes": ["Each mass is that of one parabolic band with as many electrons and the same conductivity or Seebeck coefficient.", "The values without an axis are for grains of all orientations side by side. In so low a symmetry the axes are the conductivity's principal ones, which are found anew at each doping and temperature.", "While one sign of carrier conducts, the coefficient depends on how the relaxation time changes with energy, and not on its length. The second set of values has scattering in proportion to the density of states, which in doped crystals missed measurements by more, nearly always falling short, and sometimes had the wrong sign.", "The highest power factor is sought among the dopings of 10¹⁷ to 10²¹ per cm³ that give the coefficient the carriers' own sign, and leave the Fermi level within 0.5 eV of the gap.", "Doping only moves the Fermi level in the static crystal's bands, which is crude at 10²¹ per cm³. Phonon drag and polarons are left out, and whether the crystal can be so doped or so heated isn't calculated.", "The remaining notes are on the crystal's structure and ground state.", "In a wide-gap oxide of Ti, V, Nb, Ta, Mo or W, the gap in r²SCAN is typically 0 to 15% below the measured edge of absorption, by our tests."], "values": {"net_doping_per_cm3": [1e+18, 1e+19, 1e+20, 1e+21], "seebeck_coefficient_microvolt_per_K": {"300 K": [-677, -479, -284, -109], "600 K": [-750, -552, -354, -160], "900 K": [-783, -584, -386, -188]}, "seebeck_coefficient_with_scattering_by_density_of_states_microvolt_per_K": {"300 K": [-613, -415, -222, -71], "600 K": [-715, -517, -321, -140], "900 K": [-762, -564, -366, -174]}, "seebeck_coefficient_by_axis_microvolt_per_K": {"best conducting": {"300 K": [-693, -495, -300, -118], "600 K": [-746, -548, -349, -147], "900 K": [-767, -568, -369, -166]}, "second": {"300 K": [-644, -446, -250, -123], "600 K": [-785, -587, -390, -204], "900 K": [-823, -624, -426, -230]}, "third": {"300 K": [-680, -482, -288, -69], "600 K": [-717, -519, -321, -128], "900 K": [-759, -561, -363, -168]}}, "conductivity_over_relaxation_time_1e18_per_ohm_m_s": {"300 K": [0.0082, 0.081, 0.79, 6.0], "600 K": [0.0054, 0.054, 0.53, 4.6], "900 K": [0.0042, 0.042, 0.41, 3.7]}, "conductivity_over_relaxation_time_by_axis_1e18_per_ohm_m_s": {"best conducting": {"300 K": [0.012, 0.12, 1.2, 10], "600 K": [0.0087, 0.087, 0.86, 7.5], "900 K": [0.0064, 0.064, 0.63, 5.6]}, "second": {"300 K": [0.0067, 0.067, 0.63, 4.0], "600 K": [0.0042, 0.042, 0.41, 3.9], "900 K": [0.0039, 0.039, 0.39, 3.8]}, "third": {"300 K": [0.0054, 0.054, 0.52, 3.7], "600 K": [0.0034, 0.033, 0.32, 2.4], "900 K": [0.0023, 0.022, 0.22, 1.8]}}, "fermi_level_above_the_conduction_band_bottom_eV": {"300 K": [-0.14, -0.08, -0.02, 0.06], "600 K": [-0.35, -0.23, -0.11, 0.03], "900 K": [-0.57, -0.39, -0.21, -0.02]}, "conductivity_mass_in_electron_masses": {"300 K": [3.5, 3.5, 3.6, 4.7], "600 K": [5.2, 5.2, 5.3, 6.1], "900 K": [6.8, 6.8, 6.8, 7.6]}, "seebeck_mass_in_electron_masses": {"300 K": [4.1, 4.1, 4.2, 4.0], "600 K": [3.7, 3.7, 3.6, 3.4], "900 K": [3.1, 3.1, 3.1, 2.9]}, "highest_power_factor_over_relaxation_time_1e10_W_per_m_K2_s": {"300 K": 8.7, "600 K": 12, "900 K": 13}, "doping_at_that_power_factor_per_cm3": {"300 K": 4e+20, "600 K": 7e+20, "900 K": 1e+21}, "seebeck_coefficient_at_that_power_factor_microvolt_per_K": {"300 K": -172, "600 K": -189, "900 K": -191}, "gap_of_these_bands_eV": 4.44}, "structure": {"cell": {"a": 9.884, "b": 9.082, "c": 9.61, "beta": 112.72}, "sites": [["Sr", "4e", 0, 0.2393, 0.25], ["Sr", "8f", 0.1845, 0.0534, 0.0027], ["Ta", "8f", 0.0668, 0.357, 0.6228], ["O", "8f", 0.0467, 0.4499, 0.4134], ["O", "8f", 0.0552, 0.1774, 0.5208], ["O", "8f", 0.1199, 0.2914, 0.8459], ["O", "8f", 0.2311, 0.0886, 0.297]], "relaxed_in": "r²SCAN", "starting_structure": "a calculated one from the Alexandria database"}, "ground_state": {"method": "r²SCAN", "program": "dft", "energy_above_hull_meV_per_atom": 68, "magnetic_order": "none"}, "notes_on_the_results": {"notes": ["The bands have a gap of 4.44 eV, against a gap of 4.46 eV without spin–orbit coupling.", "Within 0.3 eV of their bottom, the conduction bands have minima at a point near k = (0, 0.43, 0) (2 valleys), at a point near k = (0, 0.53, 0.5) (2 valleys, 0.13 eV higher) and at Γ (one valley, 0.27 eV higher). Here k is in the reciprocal axes of the conventional cell. Valleys with a barrier of under 15 meV between them count as one. Where two bands cross, the interpolation can make the crossing look like a valley.", "The sums count the calculated bands' states within 1.2 eV of the band edges, with BoltzTraP2's limit on the Fermi function's argument (fd._FD_XMAX) set to 60. For the second set, our script finds the mean squared velocity at each energy in bins of 0.005 meV, on up to eight randomly shifted k-meshes.", "BoltzTraP2 interpolated the bands from 418 k-points that symmetry leaves distinct, and misses further points near the edges by about 1 meV. The crystal's lattice planes lie up to 8.9 Å apart, so each k-point near a band edge was put on a line of 12 across the zone, at right angles to those planes. As a check, the sums were repeated with lines of half as many, and with a Fourier series that is smoother from one line to the next, each time with other random shifts. That changes the given tables of Seebeck coefficients and conductivities by 2% or less, with a coefficient's size taken as at least 86 μV/K and at most 500."]}, "run_times": {"this_property": ["r²SCAN+SOC single point with band energies, 2 runs (26 atoms, 30 k-points): 47 s (bands at 33 k-points) and 2.3 min (bands at 129 k-points) on 16 vCPUs (AMD EPYC).", "r²SCAN+SOC single point with band energies, 2 runs (26 atoms, 30 k-points, bands at 147 k-points): 4.5 to 6.2 min each on 16 vCPUs (Intel Xeon).", "BoltzTraP2, band interpolation and Boltzmann transport, 3 runs (26 atoms, 25 bands): from 19 s (418 irreducible k-points) to 25 s (210 irreducible k-points) on 4 vCPUs (AMD EPYC), summing to 68 s.", "BoltzTraP2, band interpolation and search for valleys (26 atoms, 25 bands, 130 irreducible k-points): 2 s on 4 vCPUs (AMD EPYC).", "Together these used 3.7 vCPU-hours."]}}